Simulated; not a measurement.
{"formula": "V5Ni7", "space_group": "C2/m", "property": "Bader charges", "method": {"name": "r²SCAN, with Bader's analysis of the density", "program": "our DFT code", "known_error": "In our tests on over 100 crystals, our DFT code's and VASP's mean charges of an element differed by 0.01 e in the median, and by about 0.3 e at most, in perchlorates, where our DFT code's match a calculation with all the electrons."}, "notes": ["Sites are numbered by element in the order of the structure's list, and are given only where an element's atoms differ by 0.05 e or more.", "A Bader charge is not an oxidation state: in a salt it's usually smaller, and in an alloy it also counts how the atoms share the space.", "Our own script averages the atoms' charges, and gives any maximum of the density on a bond between two like atoms of a non-metal or metalloid to those atoms.", "Electrons between the atoms, as in an electride, count as an atom's unless the density has a maximum there.", "The remaining notes are on the crystal's structure and ground state.", "r²SCAN can give a metal moments that are too large, or that the real one lacks, and can choose the wrong order."], "values": {"mean_charges_e": {"V": 0.9, "Ni": -0.64}, "charges_of_unlike_sites_e": {"V1": 1.0, "V2": 0.95, "V3": 0.79, "Ni1": -0.82, "Ni2": -0.7, "Ni3": -0.51, "Ni4": -0.62}, "mean_basin_volumes_Å3": {"V": 9.9, "Ni": 12.5}}, "structure": {"cell": {"a": 8.117, "b": 3.486, "c": 10.269, "beta": 109.42}, "sites": [["V", "2a", 0, 0, 0], ["V", "4i", 0.0114, 0, 0.7514], ["V", "4i", 0.3318, 0, 0.5786], ["Ni", "2c", 0, 0, 0.5], ["Ni", "4i", 0.3299, 0, 0.332], ["Ni", "4i", 0.331, 0, 0.085], ["Ni", "4i", 0.3382, 0, 0.8332]], "relaxed_in": "r²SCAN", "starting_structure": "a calculated one from the Alexandria database"}, "ground_state": {"method": "r²SCAN", "program": "our DFT code", "energy_above_hull_meV_per_atom": 36, "magnetic_order": "antiferromagnetic"}, "run_times": {"this_property": ["Our DFT code, r²SCAN single point with Bader charges (24 atoms, 400 k-points, spin-polarised): 5.4 min on 16 vCPUs (AMD EPYC)."]}}